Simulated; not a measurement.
{"material": "amorphous As₁₇Se₅₈Te₁₃S₁₂", "nominal_atomic_percent": {"As": 17.0, "S": 12.0, "Se": 58.0, "Te": 13.0}, "how_its_cells_were_made": "A learned potential (a NEP) cooled 6 melts of about 100 atoms (starting temperature 1200 K) at 0.7 K/ps, under 0.3 GPa, and another, PET-MAD, annealed them. VASP, in r²SCAN+rVV10 without spin, then relaxed each glass's atoms and volume at 0 K. The melts were cooled under a load, which was chosen to bring six trial glasses near their measured densities. So fast a quench leaves more disorder than a real glass has, and the composition may really crystallise or unmix.", "cell": "Number 1 of 6. One cell's values scatter about the glass's.", "atoms_in_the_cell": {"As": 16, "S": 12, "Se": 57, "Te": 13}, "structure": {"method": "A learned potential's quench, last relaxed in r²SCAN+rVV10 by our DFT code.", "cubic_cell_side_angstrom": 14.464, "positions_angstrom": {"As": [[11.17, 4.03, 10.63], [12.37, 9.61, 4.22], [13.62, 0.74, 11.27], [13.49, 14.42, 1.51], [4.74, 7.21, 8.79], [5.52, 6.88, 5.35], [2.46, 1.75, 11.06], [11.17, 8.51, 7.45], [1.29, 13.83, 4.25], [6.67, 10.2, 2.26], [7.39, 2.29, 2.01], [12.63, 3.3, 7.24], [6.61, 12.68, 14.36], [9.67, 8.72, 1.76], [1.31, 9.76, 5.68], [4.18, 4.48, 10.82]], "S": [[13.01, 4.92, 11.71], [0.48, 2.05, 9.95], [13.39, 8.21, 7.84], [0.94, 11.71, 11.07], [5.93, 12.28, 2.08], [2.3, 7.77, 6.21], [3.13, 10.65, 4.58], [8.87, 10.78, 2.25], [12.24, 14.13, 5.01], [3.19, 4.4, 8.73], [5.53, 3.71, 1.91], [6.67, 10.64, 13.45]], "Se": [[14.05, 12.46, 0.23], [6.52, 12.83, 6.38], [0.17, 5.9, 0.4], [14.42, 5.94, 10.38], [8.68, 13.31, 11.28], [13.49, 8.11, 10.04], [12.03, 9.17, 1.88], [6.4, 1.37, 4.01], [2.61, 3.56, 4.57], [7.77, 6.85, 10.99], [4.23, 6.9, 11.15], [0.39, 11.9, 8.93], [4.43, 13.41, 13.52], [11.28, 7.68, 5.18], [12.76, 12.86, 3.27], [10.08, 7.37, 10.79], [1.64, 0.23, 12.62], [11.59, 1.7, 10.21], [4.54, 7.07, 3.08], [12.3, 12.67, 13.12], [4.92, 12.27, 10.42], [5.84, 4.91, 0.08], [4.6, 2.85, 8.0], [9.73, 9.15, 13.82], [0.16, 8.86, 3.78], [2.07, 12.96, 7.72], [13.94, 1.76, 13.46], [7.34, 6.55, 0.77], [8.34, 9.23, 5.33], [3.79, 9.5, 0.19], [1.51, 9.4, 0.39], [8.56, 0.09, 9.3], [10.98, 7.29, 12.98], [6.52, 3.97, 7.2], [10.42, 12.21, 14.4], [9.85, 1.29, 13.74], [8.1, 3.23, 12.09], [11.18, 10.92, 7.1], [10.0, 14.27, 1.11], [8.98, 3.89, 3.06], [2.4, 12.05, 3.05], [7.85, 6.91, 4.87], [11.4, 4.98, 8.41], [6.28, 10.12, 4.74], [10.51, 2.5, 6.29], [2.46, 7.93, 8.42], [7.62, 4.66, 10.23], [2.34, 3.92, 12.25], [3.14, 0.54, 5.3], [2.2, 4.88, 0.95], [13.4, 4.84, 5.56], [1.32, 0.55, 2.15], [4.47, 10.97, 8.53], [0.81, 7.64, 13.4], [6.06, 9.23, 8.59], [5.83, 4.48, 5.02], [1.87, 9.74, 11.3]], "Te": [[9.52, 5.17, 0.88], [11.58, 11.27, 9.59], [11.01, 1.59, 4.0], [2.29, 5.86, 3.35], [1.65, 1.05, 7.35], [6.32, 1.45, 12.21], [4.42, 10.17, 12.12], [8.19, 14.23, 5.03], [4.76, 1.24, 0.11], [11.68, 3.01, 14.07], [9.11, 10.87, 10.66], [6.18, 14.39, 8.41], [0.11, 3.17, 4.03]]}}, "density": {"method": "The volume that VASP's r²SCAN+rVV10 gave after the learned potential's quench.", "known_error": "It was about 4% under the measured density in 32 chalcogenide glasses and films.", "g_per_cm3": 4.25}, "thermal_conductivity": {"method": "Calculated by the harmonic theory of Allen and Feldman, in r²SCAN+rVV10 without spin, by our plane-wave PAW DFT code. That relaxed the cell's atoms again at its volume, to 0.003 eV/Å, and found its force constants by perturbation theory, at 300 eV and Γ. They were interpolated to 4×4×4 wavevectors, with the long-ranged forces of the Born charges. A mode's diffusivity sums its couplings to the others by the heat flux, and we gave that sum's delta function a Gaussian's standard deviation of 0.36 meV, which is four spacings of the lower half of the modes. The modes have Bose–Einstein statistics, and the structure is frozen at every temperature. Anharmonicity, the long free paths of sound waves, any electrons' heat and a film's interfaces are left out.", "known_error": "It usually reads low, and it failed its check on changes. For about 35 chalcogenide glasses and films at room temperature, it gave a median of about 0.75 of the measured value, and 0.6 to 1.15 for eight in ten. Most bulk selenides read about 0.7, as did Ge₂Sb₂Te₅, the best-measured film, while one laboratory's films and two Te-rich glasses mostly read high. It followed the changes among bulk Ge–Ga–Se glasses, but among like tellurides it did worse than assuming none. Other temperatures are unchecked, and many such glasses soften or crystallise below 600 K.", "at_300_k_w_per_m_k": 0.129, "along_x_y_and_z_at_300_k_w_per_m_k": [0.124, 0.127, 0.135], "by_temperature_w_per_m_k": {"100 K": 0.12, "150 K": 0.125, "200 K": 0.127, "250 K": 0.128, "300 K": 0.129, "400 K": 0.129, "500 K": 0.13, "600 K": 0.13}}, "dielectric_response": {"method": "Perturbation theory in r²SCAN+rVV10 by our DFT code, on one shifted k-point, with the ions' part from the harmonic modes at Γ. One soft mode can dominate that part in a cell.", "known_error": "These weren't checked against measurements, and defect levels in a quenched cell's gap can inflate them. In 99 chalcogenide cells the electronic constant was a median 6% above that of a method in VASP, and the static one 9%.", "electronic_dielectric_constant": 8.53, "static_dielectric_constant": 13.3, "mean_born_charges_e": {"As": 1.83, "S": -1.14, "Se": -0.42, "Te": 0.63}}, "run_times": ["r²SCAN+rVV10 relaxation, perturbation theory with a field and Allen–Feldman sums in our DFT code (98 atoms): 812 s on 16 vCPUs (AMD EPYC)."]}